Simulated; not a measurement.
{"formula": "MnPd2Sn4", "space_group": "R-3m", "property": "orbital make-up of the electronic states", "method": {"name": "r²SCAN, with Löwdin's projections of the states", "program": "our DFT code", "known_error": "In our tests on 61 crystals, our DFT code and VASP agreed within 0.05 eV on a centre and 1 point on a share nine times in ten, but another choice of orbitals often changes a share by 10 to 60% of itself, and typically moves a centre by 0.1 eV, or by 0.3 for an early metal's d and 0.7 for a metal's p."}, "notes": ["Our DFT code projects the states on free atoms' orbitals, made orthogonal by Löwdin's method, and our own script averages over energy, so counts and shares are approximate.", "A shell's centre is the mean energy of the middle 80% of its filled states, over all its element's atoms, and its marks are the means around their 10% and 90% points. Its count includes its share of the bonds, so a formally empty shell has one too.", "Energies are from the Fermi level, and states are counted down to −12 eV, or −17 for Sn 5s and Sn 5p. A shell may have gaps between its marks, so its centre is a mean and needn't be a level. Weight in a distant band can pull a mark far out, and the centre too.", "Densities of states are of both spins, and are converged to about 5%, except beside narrow peaks and in dips. Those at the Fermi level are averaged over about 0.1 eV, so beside a steep edge they take in its tail.", "The rest of the states lies in shells that aren't named, such as most elements' outer s, or in no orbital, as between the atoms. Most metals' empty p shells aren't projected on, so their neighbours' counts and shares take in part of that weight.", "These states are calculated without spin–orbit coupling, which would split Sn 5p.", "The remaining notes are on the crystal's structure and ground state.", "r²SCAN puts grey tin, the reference for Sn, about 0.1 eV per atom too far below white tin, the metal (against the real difference in Mehl et al., arXiv:2010.07168). So a metal's formation energy can be about 0.1 eV too high for each Sn atom, as our fit to measured intermetallics also finds, with a wide scatter. That changes its energy above the hull only where elemental Sn is a competing phase.", "r²SCAN can give a metal moments that are too large, or that the real one lacks, and can choose the wrong order."], "values": {"filled_shells": {"Mn 3d": {"electrons_per_atom": 5.5, "centre_eV": -3.32, "lower_mark_eV": -4.6, "upper_mark_eV": -1.5}, "Pd 4d": {"electrons_per_atom": 9.3, "centre_eV": -3.82, "lower_mark_eV": -5.3, "upper_mark_eV": -2.3}, "Sn 5s": {"electrons_per_atom": 1.5, "centre_eV": -7.34, "lower_mark_eV": -9.7, "upper_mark_eV": -2.1}, "Sn 5p": {"electrons_per_atom": 2.6, "centre_eV": -3.16, "lower_mark_eV": -7.1, "upper_mark_eV": -0.7}}, "states_at_the_fermi_level_per_eV_per_atom": 0.35, "mean_states_per_eV_per_atom_in_ranges_from_the_fermi_level": {"−1.5 to 0 eV": 0.46, "−0.3 to 0 eV": 0.37, "0 to 0.3 eV": 0.33, "0 to 1.5 eV": 0.45}, "shares_at_the_fermi_level_percent": {"Sn 5p": 52, "Pd 4d": 15, "Sn 5s": 14, "Mn 3d": 12, "the rest": 7}, "states_at_the_fermi_level_per_eV_per_atom_of_its_element": {"Mn 3d": 0.31, "Pd 4d": 0.18, "Sn 5s": 0.087, "Sn 5p": 0.32}}, "structure": {"cell": {"a": 4.356, "c": 27.633}, "sites": [["Mn", "3a", 0, 0, 0], ["Pd", "6c", 0, 0, 0.0962], ["Sn", "6c", 0, 0, 0.2005], ["Sn", "6c", 0, 0, 0.3846]], "relaxed_in": "r²SCAN", "starting_structure": "a calculated one from the Alexandria database"}, "ground_state": {"method": "r²SCAN", "program": "our DFT code", "energy_above_hull_meV_per_atom": 12, "magnetic_order": "antiferromagnetic"}, "notes_on_the_results": {"notes": ["Within 1.5 eV of the Fermi level the density of states, per eV and atom and averaged over about 0.1 eV, is highest (0.71) at +1.45 eV. Within 1.5 eV of the Fermi level it is lowest (0.32) at +0.25 eV."]}, "run_times": {"this_property": ["Our DFT code, r²SCAN single point with density of states (14 atoms, 10×10×10 k-mesh, 18×18×18 k-mesh for the density of states, spin-polarised): 2.9 min on 16 vCPUs (AMD EPYC)."]}}